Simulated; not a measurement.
{"formula": "Sr6Te5Se", "space_group": "C2/m", "property": "band gap under pressure", "method": {"name": "r²SCAN+rVV10, from cells of slightly less and more volume with the shape and atoms relaxed, at 0 K", "program": "dft", "known_error": "In our tests of r²SCAN on nine mostly stiff crystals without moments, the gap's dE/d ln V was on average 1.0 eV from the measured one and its dE/dP 7 meV per GPa, though a soft crystal's error per GPa can be many times that."}, "notes": ["The slopes leave out spin–orbit coupling, which can change them.", "The remaining notes are on the crystal's structure and ground state.", "The gap in r²SCAN+rVV10 is typically 20 to 30% too narrow, by our tests.", "With spin–orbit coupling a gap in r²SCAN+rVV10 is usually too narrow, so it needn't be nearer the real one than the gap without."], "values": {"gap_slope_with_pressure_meV_per_GPa": -66.2, "gap_slope_with_log_volume_eV": 2.51, "least_direct_gap_slope_with_log_volume_eV": 1.71, "hydrostatic_bulk_modulus_GPa": 37.9}, "structure": {"cell": {"a": 8.083, "b": 13.996, "c": 8.078, "beta": 109.49}, "sites": [["Sr", "4i", 0.259, 0, 0.7451], ["Sr", "8j", 0.2429, 0.3385, 0.7443], ["Te", "2a", 0, 0, 0], ["Te", "4g", 0, 0.3309, 0], ["Te", "4h", 0, 0.1664, 0.5], ["Se", "2d", 0, 0.5, 0.5]], "relaxed_in": "r²SCAN+rVV10", "starting_structure": "a calculated one from the Alexandria database"}, "ground_state": {"method": "r²SCAN+rVV10", "program": "dft", "energy_above_hull_meV_per_atom": 11, "band_gap_eV": 2.12, "band_gap_with_spin_orbit_eV": 1.86, "magnetic_order": "none"}, "notes_on_the_results": {"notes": ["With 2% less and more volume (steps of 0.02 in ln V), and the shape and atoms relaxed, the pressure changes by +0.79 and −0.73 GPa, which is a bulk modulus of 37.9 GPa. Each 1% of volume changes a by 0.33%, b by 0.34% and c by 0.33%, and the angles too.", "The r²SCAN+rVV10 gap changes by −51 meV when squeezed and by +49 meV when stretched, so dE/d ln V is 2.51 eV and dE/dP is −66.2 meV per GPa.", "The least direct gap changes by −35 meV when squeezed and by +33 meV when stretched, so its dE/d ln V is 1.71 eV and its dE/dP is −45.0 meV per GPa."]}, "run_times": {"this_property": ["r²SCAN+rVV10 relaxation in a fixed cell, 7 runs (12 atoms, 96 k-points): from 10 s (1 step) to 20 s (3 steps) on 16 vCPUs, summing to 1.8 min.", "r²SCAN+rVV10 single point with band energies, 3 runs (12 atoms, 3×3×3 k-mesh): from 7 s to 11 s (both of those: bands at 49 k-points) on 16 vCPUs, summing to 26 s.", "Together these used 36 vCPU-minutes."]}}